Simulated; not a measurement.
{"material": "amorphous SiO₂/largely crystalline HfO₂ with an oxide layer of U", "family": "dipole layers between amorphous silica and largely crystalline hafnia", "design": {"dopant": "U", "codopant": null, "share": 50}, "added_cations_1e14_per_cm2": {"U": 7.26}, "method": "Learned potentials made this structure. NEP89 quenched the two films, and PET-MAD relaxed them, and then, with every mass set to 25 u, melted the middle of the stack at 5000 K, held it at 3200 K for 4.5 ps, cooled it to 1400 K in 9 ps and then to 100 K, and relaxed it. r²SCAN at 500 eV (PAW, Γ point, dipole correction) then relaxed it for up to 12 steps, towards 0.12 eV/Å. Atoms tagged 0 stayed where the potentials put them, and those tagged 2 moved as one body. The undoped stacks' and crystalline oxides' values were calculated beforehand in the DFT code, with the same PAW files. A threshold shift is the vacuum step of a blank, which is the same stack with a layer of HfO₂, less this stack's.", "check_against_measurements": "This method missed its check: for six elements, differences between mean shifts were 0.32 V off, where 0.25 was allowed and predicting no change gives 0.44. That supports a large change's direction, and not its size. The other quantities are unchecked. No measured shift was compared for U.", "limits": "There is no silicon channel, gate metal or fixed charge, and the layer was put at the interface by hand. The potentials have no explicit long-range electrostatics. PET-MAD's energies favour large dipoles more than r²SCAN's do, so it probably exaggerates differences between layers. The slab's free faces can set its gap. The melt's height is fixed by an assumed volume for each oxide, which the added thickness mostly repeats.", "note": "This is one small glass. Its step scatters from glass to glass by 0.6 to 1.2 V, depending on the layer, so only the mean of many is a prediction. A state's shares are as the DFT code divides it among the atoms, and another division would give other shares.", "zero_of_the_shifts": "The blank only adds HfO₂ to HfO₂, which should shift nothing, yet its vacuum step lies 0.26 ± 0.05 V from that of the stack with no layer, for an unknown cause. So the zero of these shifts is unsure by about that much, and those from the blank were mostly more negative than the measured ones.", "threshold_shift_of_all_cells_V": {"mean": -0.264, "standard_error": 0.067, "cells": 119, "mean_from_the_stack_with_no_layer": -0.005}, "r2SCAN": {"vacuum_step_hafnia_less_silica_eV": -0.712, "slab_gap_eV": 1.109, "highest_filled_state_shares": {"O": 0.93, "Si": 0.0, "Hf": 0.07, "U": 0.0}, "lowest_empty_state_shares": {"O": 0.1, "Si": 0.0, "Hf": 0.0, "U": 0.9}, "threshold_shift_V": 0.258, "largest_force_left_eV_per_angstrom": 0.11, "dopants": {"U": {"effective_coordination_number": 4.38, "oxygen_bond_angstrom": 2.008, "share_of_its_oxygens_on_Si": 0.24, "share_of_its_oxygens_on_Hf": 0.44}}, "Si_O_Si_bridges": 43, "oxygens_on_one_Si": 10, "O_O_bonds": 0}, "structure_from_the_learned_potentials": {"cell_angstrom": [10.5, 10.5, 31.0], "elements": "O O Si Si Si O O O Si O O Si O O Si O Si O Si Si O O O O O Si O Si O O O O Si O Si Si O O Si O O O O Si O O O O O O Si O O Si O O O O O O Si O Si O Si Si O O O Si Si O O O O O O O Hf O O Hf O Hf O Hf Hf O Hf O Hf Hf O O Hf O O O Hf O O O O O O Hf O O Hf O O Hf O O Hf O Hf O Hf O Hf Hf Hf O Hf O Hf O O O Hf O O O O O O O O O Hf O O Hf O O O O O O U O O O O O O O O U U O U O O O O O O U O O U U U O", "tags": "11100011100110011011101000011110000000100010011110101111001111101011100022111121112122111221121122212221122111211111211112212211121212112211111211111111111111111111111111111111", "positions_angstrom": [[4.978, 9.019, 10.579], [1.583, 0.144, 10.811], [0.703, 6.391, 11.163], [5.177, 0.056, 7.003], [10.236, 8.836, 7.388], [8.065, 0.122, 8.702], [5.881, 2.42, 12.895], [3.938, 1.077, 10.226], [6.489, 5.197, 14.797], [1.141, 4.42, 7.782], [4.697, 5.555, 5.822], [6.136, 0.826, 12.684], [9.641, 0.938, 10.64], [2.021, 5.082, 5.417], [1.091, 3.98, 6.216], [2.92, 8.73, 13.839], [3.684, 10.128, 14.093], [6.965, 6.523, 6.965], [9.134, 10.128, 9.814], [4.81, 4.998, 9.598], [1.096, 6.317, 9.574], [5.476, 10.496, 8.566], [8.067, 6.882, 9.329], [4.266, 1.364, 6.604], [8.49, 2.088, 6.973], [3.159, 6.142, 5.948], [2.283, 10.496, 5.632], [5.202, 0.044, 10.131], [1.024, 4.94, 11.815], [1.467, 2.438, 10.256], [2.643, 0.843, 14.063], [9.384, 10.019, 6.593], [2.674, 8.983, 6.146], [4.204, 9.258, 6.723], [2.622, 1.268, 6.616], [8.585, 3.684, 6.629], [8.774, 4.814, 7.81], [2.877, 6.382, 7.535], [2.394, 1.154, 9.779], [6.706, 0.15, 6.396], [2.934, 7.616, 5.264], [1.292, 8.655, 6.977], [5.926, 7.94, 17.849], [8.154, 0.487, 7.124], [1.854, 2.555, 6.037], [2.606, 6.021, 13.82], [5.037, 6.566, 9.856], [5.571, 4.924, 13.488], [5.383, 4.159, 10.879], [9.471, 7.399, 7.196], [5.146, 3.775, 12.443], [7.084, 4.106, 6.038], [6.878, 7.279, 11.593], [0.579, 1.415, 11.228], [6.377, 0.64, 11.08], [4.332, 7.192, 12.301], [10.009, 3.853, 5.783], [5.543, 4.683, 8.186], [1.677, 7.483, 11.866], [9.635, 6.774, 11.389], [8.295, 7.484, 10.814], [0.59, 1.863, 18.182], [2.87, 7.37, 12.97], [2.164, 1.002, 8.176], [5.337, 7.542, 11.107], [2.068, 5.464, 8.598], [8.95, 6.004, 16.557], [3.223, 4.687, 9.447], [4.808, 10.439, 12.986], [8.352, 6.4, 7.828], [6.032, 5.204, 6.712], [10.206, 9.215, 8.969], [9.306, 3.32, 24.092], [1.8, 10.18, 23.473], [10.174, 1.674, 22.064], [10.47, 9.759, 13.701], [7.215, 3.009, 19.675], [7.674, 6.902, 20.535], [3.242, 8.58, 23.921], [4.652, 6.758, 20.24], [2.894, 3.814, 15.606], [8.483, 1.541, 20.295], [9.884, 8.664, 25.736], [5.839, 3.616, 22.927], [1.831, 1.585, 25.398], [3.012, 1.544, 23.735], [8.559, 8.822, 20.208], [4.984, 5.737, 22.886], [3.836, 2.107, 20.435], [4.06, 3.362, 23.887], [8.617, 1.401, 23.887], [0.73, 10.433, 21.693], [10.139, 5.919, 19.489], [6.741, 4.736, 24.632], [5.982, 10.435, 22.759], [8.799, 7.96, 18.33], [9.697, 7.014, 23.85], [7.143, 7.727, 25.662], [5.868, 6.6, 24.711], [2.616, 8.264, 22.024], [9.811, 10.155, 23.596], [1.435, 3.536, 23.598], [1.912, 8.632, 25.551], [5.834, 1.684, 16.824], [3.586, 9.161, 18.201], [0.557, 6.906, 25.311], [1.654, 6.796, 23.613], [4.813, 1.526, 22.11], [8.306, 4.837, 20.25], [2.31, 5.103, 21.776], [1.823, 5.011, 25.621], [6.319, 3.513, 17.854], [7.543, 4.448, 22.061], [8.145, 2.847, 17.001], [3.444, 5.169, 20.0], [5.071, 9.177, 21.128], [8.65, 5.224, 23.852], [7.227, 5.246, 18.528], [0.767, 3.408, 21.53], [7.627, 10.402, 19.456], [0.923, 6.804, 21.674], [2.954, 5.156, 23.912], [0.442, 3.368, 25.292], [4.642, 3.823, 21.075], [8.313, 8.523, 24.258], [9.826, 1.403, 25.579], [3.426, 8.56, 20.168], [10.139, 5.186, 22.031], [3.017, 1.444, 17.57], [7.31, 10.317, 24.255], [6.043, 7.355, 21.708], [9.847, 5.194, 25.632], [0.802, 8.652, 18.388], [5.327, 8.372, 23.474], [6.736, 2.195, 23.936], [2.041, 6.921, 19.944], [3.872, 6.747, 24.973], [4.238, 0.004, 24.159], [7.371, 6.841, 23.286], [7.479, 8.987, 21.994], [9.348, 3.928, 15.766], [9.705, 3.332, 20.203], [2.224, 1.752, 21.842], [0.618, 10.253, 25.185], [2.537, 5.305, 18.106], [4.931, 0.814, 19.296], [9.657, 0.216, 16.45], [2.131, 3.325, 19.87], [3.518, 3.543, 12.633], [4.366, 3.565, 18.605], [1.834, 4.093, 13.546], [1.172, 7.015, 16.332], [6.633, 6.785, 15.164], [0.886, 2.31, 15.535], [0.369, 4.367, 17.179], [2.165, 10.263, 20.197], [7.624, 1.083, 21.946], [8.476, 9.091, 10.846], [4.425, 10.041, 15.562], [2.318, 3.348, 17.41], [0.502, 6.474, 17.876], [1.598, 10.13, 16.267], [4.822, 0.02, 17.482], [7.937, 4.548, 14.546], [5.921, 4.621, 16.221], [8.965, 2.086, 14.701], [10.03, 0.092, 19.971], [10.353, 8.501, 21.347], [7.247, 0.346, 13.731], [7.361, 7.052, 17.134], [0.24, 4.645, 14.376], [0.569, 2.033, 12.719], [7.824, 0.908, 15.723], [0.87, 0.014, 18.096], [0.586, 0.665, 14.621], [7.03, 9.903, 16.53]]}, "structure_after_r2SCAN": {"cell_angstrom": [10.5, 10.5, 31.0], "elements": "O O Si Si Si O O O Si O O Si O O Si O Si O Si Si O O O O O Si O Si O O O O Si O Si Si O O Si O O O O Si O O O O O O Si O O Si O O O O O O Si O Si O Si Si O O O Si Si O O O O O O O Hf O O Hf O Hf O Hf Hf O Hf O Hf Hf O O Hf O O O Hf O O O O O O Hf O O Hf O O Hf O O Hf O Hf O Hf O Hf Hf Hf O Hf O Hf O O O Hf O O O O O O O O O Hf O O Hf O O O O O O U O O O O O O O O U U O U O O O O O O U O O U U U O", "tags": "11100011100110011011101000011110000000100010011110101111001111101011100022111121112122111221121122212221122111211111211112212211121212112211111211111111111111111111111111111111", "positions_angstrom": [[4.906, 8.981, 10.54], [1.542, 0.17, 10.828], [0.648, 6.398, 11.138], [5.177, 0.056, 7.003], [10.236, 8.836, 7.388], [8.065, 0.122, 8.702], [5.649, 2.368, 12.941], [3.893, 1.062, 10.224], [6.237, 5.247, 14.649], [1.141, 4.42, 7.782], [4.697, 5.555, 5.822], [5.906, 0.78, 12.706], [9.599, 0.935, 10.62], [2.021, 5.082, 5.417], [1.091, 3.98, 6.216], [2.771, 8.659, 13.906], [3.452, 10.1, 14.126], [6.965, 6.523, 6.965], [9.121, 10.113, 9.806], [4.781, 4.944, 9.587], [1.08, 6.308, 9.57], [5.476, 10.496, 8.566], [8.031, 6.883, 9.325], [4.266, 1.364, 6.604], [8.49, 2.088, 6.973], [3.159, 6.142, 5.948], [2.283, 10.496, 5.632], [5.138, 0.013, 10.115], [0.948, 4.948, 11.829], [1.414, 2.447, 10.224], [2.389, 0.794, 14.076], [9.384, 10.019, 6.593], [2.674, 8.983, 6.146], [4.204, 9.258, 6.723], [2.622, 1.268, 6.616], [8.585, 3.684, 6.629], [8.774, 4.814, 7.81], [2.877, 6.382, 7.535], [2.352, 1.162, 9.777], [6.706, 0.15, 6.396], [2.934, 7.616, 5.264], [1.292, 8.655, 6.977], [5.53, 7.977, 17.766], [8.154, 0.487, 7.124], [1.854, 2.555, 6.037], [2.497, 5.974, 13.778], [4.989, 6.498, 9.922], [5.326, 4.917, 13.362], [5.292, 4.021, 10.835], [9.471, 7.399, 7.196], [4.934, 3.702, 12.385], [7.084, 4.106, 6.038], [6.827, 7.291, 11.598], [0.523, 1.439, 11.194], [6.266, 0.586, 11.137], [4.266, 7.238, 12.333], [10.009, 3.853, 5.783], [5.543, 4.683, 8.186], [1.622, 7.484, 11.844], [9.584, 6.766, 11.377], [8.243, 7.482, 10.808], [0.113, 1.84, 18.107], [2.787, 7.354, 12.965], [2.164, 1.002, 8.176], [5.278, 7.527, 11.123], [2.068, 5.464, 8.598], [8.547, 5.968, 16.525], [3.194, 4.653, 9.437], [4.584, 10.398, 13.018], [8.352, 6.4, 7.828], [6.032, 5.204, 6.712], [10.206, 9.215, 8.969], [8.694, 3.275, 24.0], [1.188, 10.136, 23.381], [9.547, 1.64, 21.968], [10.291, 9.818, 13.564], [6.712, 3.008, 19.533], [7.132, 6.888, 20.453], [2.631, 8.536, 23.83], [4.108, 6.731, 20.147], [2.606, 3.82, 15.583], [7.924, 1.518, 20.206], [9.273, 8.62, 25.644], [5.233, 3.597, 22.85], [1.219, 1.541, 25.306], [2.4, 1.5, 23.643], [7.993, 8.798, 20.135], [4.369, 5.697, 22.781], [3.212, 1.997, 20.358], [3.448, 3.318, 23.796], [8.006, 1.357, 23.795], [0.124, 10.42, 21.623], [9.664, 5.921, 19.522], [6.13, 4.692, 24.54], [5.363, 10.397, 22.685], [8.383, 7.942, 18.251], [9.085, 6.97, 23.759], [6.532, 7.683, 25.571], [5.256, 6.556, 24.619], [2.012, 8.22, 21.926], [9.199, 10.111, 23.505], [0.824, 3.492, 23.506], [1.3, 8.588, 25.46], [5.511, 1.626, 16.86], [3.201, 9.18, 18.169], [-0.055, 6.862, 25.22], [1.042, 6.752, 23.521], [4.116, 1.421, 22.033], [7.801, 4.832, 20.2], [1.701, 5.056, 21.674], [1.211, 4.967, 25.529], [5.863, 3.572, 17.756], [6.938, 4.409, 21.948], [7.752, 2.89, 16.855], [2.928, 5.133, 19.944], [4.49, 9.138, 21.03], [8.039, 5.18, 23.761], [6.761, 5.276, 18.441], [0.193, 3.38, 21.443], [7.083, 10.38, 19.291], [0.316, 6.75, 21.565], [2.342, 5.112, 23.82], [-0.169, 3.324, 25.2], [4.044, 3.717, 20.98], [7.701, 8.479, 24.166], [9.215, 1.359, 25.488], [2.848, 8.51, 20.108], [9.515, 5.133, 21.959], [2.614, 1.459, 17.684], [6.698, 10.273, 24.164], [5.474, 7.32, 21.621], [9.235, 5.15, 25.541], [0.436, 8.633, 18.334], [4.716, 8.328, 23.382], [6.109, 2.134, 23.802], [1.51, 6.868, 19.858], [3.261, 6.703, 24.881], [3.627, -0.04, 24.068], [6.759, 6.8, 23.196], [6.886, 8.957, 21.896], [9.048, 3.919, 15.626], [9.176, 3.296, 20.098], [1.574, 1.736, 21.749], [0.007, 10.209, 25.094], [2.051, 5.314, 18.018], [4.518, 0.826, 19.309], [9.274, 0.184, 16.405], [1.617, 3.316, 19.747], [3.31, 3.493, 12.564], [3.915, 3.666, 18.452], [1.661, 4.085, 13.563], [0.667, 6.978, 16.304], [6.358, 6.842, 15.02], [0.59, 2.376, 15.503], [-0.074, 4.332, 17.172], [1.664, 10.292, 20.138], [7.009, 1.033, 21.813], [8.445, 9.085, 10.836], [4.128, 10.079, 15.634], [1.86, 3.332, 17.379], [0.029, 6.477, 17.873], [1.218, 10.142, 16.23], [4.572, -0.069, 17.568], [7.683, 4.592, 14.4], [5.656, 4.695, 16.076], [8.705, 2.065, 14.649], [9.482, 0.057, 19.856], [9.776, 8.473, 21.252], [6.991, 0.31, 13.794], [6.957, 7.037, 17.041], [0.033, 4.674, 14.336], [0.43, 2.08, 12.677], [7.485, 0.937, 15.75], [0.448, 0.002, 18.052], [0.302, 0.705, 14.562], [6.741, 9.851, 16.469]]}, "run_times": ["melt and quench of 2 cells with the learned potential PET-MAD, 64 runs (176 atoms): 2,322 to 5,152 s each on 4 vCPUs (AMD EPYC, Intel Xeon).", "r²SCAN relaxation, 127 runs (176 atoms): 468 to 9,899 s each on 16 vCPUs (AMD EPYC, Intel Xeon).", "HSE06 single point, 4 runs (176 atoms): 691 to 1,403 s each on 16 vCPUs (AMD EPYC, Intel Xeon)."]}